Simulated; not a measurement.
{"formula": "Sr2BiInSe5", "space_group": "Cmc2_1", "property": "relaxed structure and formation energy", "method": {"name": "r²SCAN+rVV10", "program": "dft", "known_error": "On compounds with a large volume per atom in our tests, it missed measured formation enthalpies by 0.06 eV per atom and volumes by 1.7% on average. Its competing phases and elements may have used one too. Put on one zero, their energies agreed within 0.13 meV per atom in nine of ten, but about one magnetic run in fifty ended in another state."}, "notes": ["A learned potential took the relaxation's first steps, and DFT finished it. No distortion of lower symmetry was looked for, except any that an order of spins or orbitals brings, so the crystal may be unstable against one.", "The values with spin–orbit coupling rest on a further run, with no atom moved. All the others leave it out. In our tests on four compounds of Pb, formation energies lay 0.12 eV per atom below measured enthalpies on average without the coupling, and 0.03 below with it.", "The hull is built from a list of measured and predicted phases of these elements, in the same method. Most of those were relaxed by a learned potential and then loosely by DFT, which in a few left the potential's cell as it was.", "Without spin–orbit coupling, which lowers free atoms of Tl, Pb, Bi and Po, the cohesive energy is too high.", "A label such as Sr1 counts that element's sites, in the structure's order.", "Our list of phases has no other structure of this formula, so none was compared.", "With spin–orbit coupling a gap in r²SCAN+rVV10 is usually too narrow, so it needn't be nearer the real one than the gap without."], "caution": "Some of these results are doubtful; see the notes after them.", "structure": {"cell": {"a": 4.209, "b": 18.587, "c": 12.927}, "sites": [["Sr", "4a", 0, 0.1114, 0], ["Sr", "4a", 0, 0.1281, 0.3684], ["Bi", "4a", 0, 0.216, 0.6588], ["In", "4a", 0, 0.4441, 0.2399], ["Se", "4a", 0, 0.045, 0.6226], ["Se", "4a", 0, 0.282, 0.0065], ["Se", "4a", 0, 0.3128, 0.3222], ["Se", "4a", 0, 0.3627, 0.6812], ["Se", "4a", 0, 0.494, 0.9143]], "relaxed_in": "r²SCAN+rVV10", "before_relaxation": {"source": "a calculated one from the Alexandria database", "space_group": "Cmc2_1", "cell": {"a": 4.255, "b": 18.872, "c": 13.059}, "sites": [["Sr", "4a", 0, 0.1115, 0], ["Sr", "4a", 0, 0.1274, 0.3664], ["Bi", "4a", 0, 0.2159, 0.6561], ["In", "4a", 0, 0.4431, 0.2376], ["Se", "4a", 0, 0.0462, 0.619], ["Se", "4a", 0, 0.2807, 0.0028], ["Se", "4a", 0, 0.3121, 0.3184], ["Se", "4a", 0, 0.3623, 0.6797], ["Se", "4a", 0, 0.4946, 0.9122]]}}, "values": {"formation_energy_eV_per_atom": -1.391, "energy_above_hull_meV_per_atom": 0, "cohesive_energy_eV_per_atom": 3.9, "band_gap_eV": 1.46, "gap_is_direct": false, "least_direct_gap_eV": 1.68, "density_g_per_cm3": 5.87, "volume_Å3_per_atom": 28.09, "magnetic_order": "none", "formation_energy_with_spin_orbit_eV_per_atom": -1.359, "band_gap_with_spin_orbit_eV": 1.32, "least_direct_gap_with_spin_orbit_eV": 1.52, "dimensions_of_bonding": 3, "is_polar": true, "nearest_neighbours_Å": {"In–Se": 2.53, "Bi–Se": 2.74, "Sr–Se": 3.15}, "neighbours": {"Sr1 and Sr2": "8 Se at 3.15 to 3.63 Å", "Bi": "6 Se at 2.74 to 3.21 Å [BiSe₆ octahedron, uneven bonds, angles 85 to 96°]", "In": "4 Se (1 at 2.53, 2 at 2.60 and 1 at 2.66 Å) [InSe₄, with angles of 93, 108 and 119°]", "Se1": "2 In at 2.60 Å (108° apart), 1 Bi at 3.21 Å and 2 Sr at 3.31 and 3.63 Å", "Se2": "2 Bi at 2.88 Å (94° apart) and 3 Sr (1 at 3.17 and 2 at 3.23 Å)", "Se3": "1 In at 2.66 Å, 2 Bi at 3.03 Å and 3 Sr (2 at 3.42 and 1 at 3.48 Å)", "Se4": "1 Bi at 2.74 Å and 4 Sr (2 at 3.19 and 2 at 3.21 Å)", "Se5": "1 In at 2.53 Å and 4 Sr (2 at 3.15 and 2 at 3.23 Å)"}, "shortest_distances_of_other_pairs_Å": {"Bi–In": 3.79}, "lowest_mixture_of_other_formulas": [{"formula": "Sr4Bi6Se13", "space_group": "P2_1/m", "share_of_atoms": 0.426, "formation_energy_eV_per_atom": -1.122, "structure_is_from": "the Materials Project"}, {"formula": "SrIn2Se4", "space_group": "Fddd", "share_of_atoms": 0.389, "formation_energy_eV_per_atom": -1.206, "structure_is_from": "the Materials Project"}, {"formula": "SrSe", "space_group": "Fm-3m", "share_of_atoms": 0.185, "formation_energy_eV_per_atom": -2.388, "structure_is_from": "the Materials Project"}], "energy_above_that_mixture_meV_per_atom": -2}, "notes_on_the_results": {"notes": ["Through its 8 Se, Sr1 shares faces with 3 Sr, edges with 3 Sr, 3 Bi and 2 In, and corners with 4 Sr, 3 Bi and 2 In. Through its 8 Se, Sr2 shares faces with 3 Sr and 1 Bi, edges with 3 Sr and 2 Bi, and corners with 4 Sr, 2 Bi and 5 In. Through its 6 Se, Bi shares a face with 1 Sr, edges with 5 Sr, 2 Bi and 2 In, and corners with 5 Sr. Through its 4 Se, In shares edges with 2 Sr and 2 Bi, and corners with 7 Sr and 2 In (In–Se–In 108°).", "The formation energy is relative to fcc Sr (ferromagnetic in r²SCAN+rVV10, unlike the real metal; the moments lower that metal by about 8 meV per Sr atom), rhombohedral Bi, fcc In and trigonal Se.", "No moments survive from a start with parallel spins.", "The band gap is indirect, from a point near k = (0.23, 1, 0) to Γ. The least direct gap lies at Γ. Here k is in the reciprocal axes of the conventional cell.", "Spin–orbit coupling narrows the gap in r²SCAN+rVV10 little, if at all. In our tests on such compounds of Pb, Bi or Po, that gap was typically 20 to 30% narrower than HSE06's, which may itself be too wide."]}, "run_times": {"relaxation_and_ground_state": ["The learned potential PET-MAD, first guess at the structure, which DFT may not use (18 atoms): 12 s on 4 vCPUs (AMD EPYC).", "r²SCAN+rVV10 single point, 2 runs (18 atoms, 20 k-points): 26 s and 52 s (spin-polarised) on 4 vCPUs (AMD EPYC).", "r²SCAN+rVV10 single point (18 atoms, 80 k-points): 25 s on 16 vCPUs (AMD EPYC).", "r²SCAN+rVV10 relaxation (18 atoms, 20 k-points, 8 steps): 23 s on 16 vCPUs (AMD EPYC).", "r²SCAN+rVV10 single point with band energies (18 atoms, 20 k-points, bands at 48 k-points): 26 s on 16 vCPUs (AMD EPYC).", "r²SCAN+rVV10 single point with band energies (18 atoms, 20 k-points, bands at 10 k-points): 24 s on 4 vCPUs (AMD EPYC).", "r²SCAN+rVV10+SOC single point with band energies, 2 runs (18 atoms, 20 k-points): 40 s (bands at 10 k-points) and 49 s (with a search for the band edges over many further k-points) on 16 vCPUs (AMD EPYC).", "Together these used 51 vCPU-minutes."]}}